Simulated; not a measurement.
{"formula": "CdGeP2", "space_group": "I-42d", "property": "the band gap in LAK, TASK, mTASK or HLE17, semilocal stand-ins for a hybrid", "method": {"name": "a meta-GGA made for gaps, starting from the crystal as relaxed in r²SCAN", "program": "VASP 6.6.1", "settings": {"functional": "LAK"}, "run_in": "LAK", "in_general": "Each meta-GGA is self-consistent on the ground state's structure and magnetic order, without spin–orbit coupling. In our tests against measured gaps, mean errors for s–p semiconductors and wide-gap insulators were: TASK +0.1 and −0.5 eV, mTASK +0.4 and +0.5, LAK −0.2 and −2.4, HLE17 −0.3 and −1.7, and r²SCAN −0.6 and −2.5. All were low for oxides with empty d shells, and TASK averaged −0.7 in oxides and fluorides. VASP gives the levels, and our own scripts find the band edges. Any check in GPAW calls Libxc through a wrapper of our own for LAK and HLE17, and makes some of its PAW files afresh."}, "structure": {"cell": {"a": 5.76, "c": 10.828}, "sites": [["Cd", "4a", 0, 0, 0], ["Ge", "4b", 0, 0, 0.5], ["P", "8d", 0.2834, 0.25, 0.125]], "relaxed_in": "r²SCAN", "starting_structure": "a measured one from the Crystallography Open Database"}, "values": {"band_gap_in_LAK_in_eV": 1.69, "excess_of_the_least_direct_gap_over_the_band_gap_in_LAK_in_eV": 0}, "notes_on_the_results": {"notes": ["Band gap in LAK, by VASP, on the structure that r²SCAN gave: 1.69 eV, direct, at Γ.", "Band gap in r²SCAN itself, by our DFT code in the ground state: 1.25 eV, direct, at Γ."]}, "run_times": {"this_calculation": ["VASP, LAK ground state and band-edge search (8 atoms, 75 k-points): 2.0 min on 16 vCPUs (Intel Xeon)."]}}